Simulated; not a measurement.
{"formula": "Ag3RuBr7", "space_group": "Cm", "property": "Bader charges", "method": {"name": "r²SCAN+rVV10, with Bader's analysis of the density", "program": "our DFT code", "known_error": "In our tests on over 100 crystals, our DFT code's and VASP's mean charges of an element differed by 0.01 e in the median, and by about 0.3 e at most, in perchlorates, where our DFT code's match a calculation with all the electrons."}, "notes": ["Sites are numbered by element in the order of the structure's list, and are given only where an element's atoms differ by 0.05 e or more.", "A Bader charge is not an oxidation state: in a salt it's usually smaller, and in an alloy it also counts how the atoms share the space.", "Our own script averages the atoms' charges, and gives any maximum of the density on a bond between two like atoms of a non-metal or metalloid to those atoms.", "Electrons between the atoms, as in an electride, count as an atom's unless the density has a maximum there.", "The remaining notes are on the crystal's structure and ground state.", "Without a U, r²SCAN+rVV10 can turn an insulating oxide or halide with moments into a metal.", "r²SCAN+rVV10 can give a metal moments that are too large, or that the real one lacks, and can choose the wrong order."], "caution": "The crystal's structure or ground state is in some doubt; see the notes after the results.", "values": {"mean_charges_e": {"Ag": 0.53, "Ru": 1.04, "Br": -0.38}, "charges_of_unlike_sites_e": {"Br1": -0.36, "Br2": -0.39, "Br3": -0.47, "Br4": -0.34, "Br5": -0.38}, "mean_basin_volumes_Å3": {"Ag": 22.0, "Ru": 14.2, "Br": 29.9}}, "structure": {"cell": {"a": 8.777, "b": 10.257, "c": 6.637, "beta": 104.59}, "sites": [["Ag", "2a", 0, 0, 0], ["Ag", "4b", 0.0146, 0.2607, 0.6132], ["Ru", "2a", 0.4761, 0, 0.0852], ["Br", "2a", 0.27, 0, 0.285], ["Br", "2a", 0.6762, 0, 0.8721], ["Br", "2a", 0.9682, 0, 0.584], ["Br", "4b", 0.1292, 0.3256, 0.3006], ["Br", "4b", 0.3286, 0.1751, 0.8544]], "relaxed_in": "r²SCAN+rVV10", "starting_structure": "a calculated one from the Alexandria database"}, "ground_state": {"method": "r²SCAN+rVV10", "program": "our DFT code", "energy_above_hull_meV_per_atom": 59, "magnetic_order": "ferromagnetic", "kind_of_order_is_decided_in_this_method": false}, "notes_on_the_results": {"notes": ["The remaining notes are on the crystal's structure and ground state.", "The crystal's relaxation moved far from the starting structure.", "The magnetic order is undecided, since the lowest states are too close to rank with confidence.", "The ground state leaves out spin–orbit coupling, which is strong on Ru, and can change or remove the moments, and with them the order and any gap."]}, "run_times": {"this_property": ["Our DFT code, r²SCAN+rVV10 single point with Bader charges (11 atoms, 384 k-points, spin-polarised): 98 s on 16 vCPUs (Intel Xeon)."]}}